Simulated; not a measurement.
{"conductor": "Mo (bcc)", "boundary": "Σ53 (6-41)[11-2] symmetric tilt boundary", "disorientation_deg": 27.5, "series": ["The resistance of grain boundaries in Mo (bcc): symmetric tilt about [11-2]", "The resistance of the Σ53 (6-41)[11-2] symmetric tilt boundary in cubic conductors"], "method": "Landauer transmission at zero bias between two semi-infinite perfect crystals, from plane-wave PAW DFT in our DFT code, in r²SCAN, PBEsol and LAK (the meta-GGA of Lebeda, Aschebrock and Kümmel), all on one structure. The junction's potential comes from a slab of 223 atoms, with about 15 Å or more of each crystal, k-points that span 38 Å or more, a Gaussian smearing of 0.1 eV and no search for lower electronic states. Each crystal's potential comes from a bulk run of its own. The plane waves fade out smoothly around 450 eV in r²SCAN, 300 eV in PBEsol and 570 eV in LAK. The conductance per area, G, is averaged over the electrons' energies at 300 K, with the atoms at rest, and is summed over 463 inequivalent k-points in r²SCAN, which the program refined. With G₁ and G₂ the perfect crystals' ballistic conductances, the specific resistance is 1/G − (1/G₁ + 1/G₂)/2, a formula that takes the arriving electrons' directions to be randomised. 1 fΩ m² is 10⁻¹⁵ Ω m². In r²SCAN, PBEsol and LAK we left out the program's second self-consistent run, at 300 K and on refined k-points.", "structure_found_by": "The clean boundary is flat, ordered and at 0 K. 1,753 trials on interatomic potentials, ranked by the learned potential PET-MAD, proposed its forms. r²SCAN relaxed the best in a periodic bicrystal, whose boundaries are about 13 Å apart, and this is the lowest that ended soundly, or the simplest that ties with it. It was then set between two perfect crystals at r²SCAN's lattice, which were held at the offset of that bicrystal's grains, and r²SCAN relaxed the 19 Å between them again, in a slab with about 7 Å or more of each.", "tests": "On 15 ordered grain boundaries in 11 conductors, 25 Å of each crystal in the slab changed the resistance by at most 0.5%. Relaxing a region about 10 Å thicker around each of those boundaries changed its resistance by at most 2%. As a second code, SIESTA with TBtrans repeated 200 of our smaller ordered boundaries in PBEsol, on the same structures and by the same formula. Of those, 95 had a guest, and 183 were drawn at random. It gave no result on 2 more. Our DFT code's whole resistance differed from SIESTA's by a median 1.3%, and by at most 20%.", "lab_check": "This method missed its lab check. As a share of what measured polycrystals show for each boundary crossed, which is itself uncertain by up to twofold, the median resistance of clean coincidence boundaries was about 90% in Al, 20% in Cu and 20% in Ni. Against less certain measurements it was about 50% in Au and 80% in Mo. Aluminium's coherent twin resisted 9 times as much as in its one measurement, in each of two programs. Earlier studies by this method missed too, as real boundaries in bulk metals resisted more than the calculated ones.", "doubts": ["Some of these results are doubtful; see the notes after them."], "results": {"r²SCAN": {"specific_resistance_fOhm_m2": 0.795, "conductance_per_fOhm_m2": 0.6112, "perfect_crystal's_ballistic_conductance_per_fOhm_m2": 1.19, "percent_of_channels_reflected": 48.6, "program's_estimate_of_the_k_sum's_error_in_the_conductance_percent": 0.9}, "PBEsol": {"specific_resistance_fOhm_m2": 0.763, "conductance_per_fOhm_m2": 0.6349, "perfect_crystal's_ballistic_conductance_per_fOhm_m2": 1.23, "percent_of_channels_reflected": 48.4, "program's_estimate_of_the_k_sum's_error_in_the_conductance_percent": 0.9}, "LAK": {"specific_resistance_fOhm_m2": 0.835, "conductance_per_fOhm_m2": 0.5857, "perfect_crystal's_ballistic_conductance_per_fOhm_m2": 1.15, "percent_of_channels_reflected": 48.9, "program's_estimate_of_the_k_sum's_error_in_the_conductance_percent": 0.9}}, "range_across_methods_as_percent_of_their_mean": 9.1, "resistivity_that_one_such_boundary_across_a_line_every_10_nm_would_add_uOhm_cm": {"r²SCAN": 7.95, "PBEsol": 7.63, "LAK": 8.35}, "copper_calculated_likewise": {"boundary": "Σ5 (210)[001] symmetric tilt boundary", "specific_resistance_fOhm_m2": {"r²SCAN": 0.142, "PBEsol": 0.14, "LAK": 0.146}, "this_boundary's_over_that": {"r²SCAN": 5.6, "PBEsol": 5.4, "LAK": 5.7}}, "the_boundary": {"about": "In r²SCAN, for the clean boundary in the periodic bicrystal. A bond joins atoms within 3.8 Å. An atom is disturbed if its neighbours lie, as a root mean square, over a tenth of the shortest bond from their places in either grain.", "lattice_constants_A": [3.151, 3.151, 3.151], "energy_J_m2": 2.188, "excess_volume_A3_per_A2": 0.27, "repeat's_area_A2": 72.3, "the_boundary's_plane_is": "no mirror or glide plane", "disturbed_atoms_per_nm2": 33.2, "net_bonds_missing_per_nm2": 8.3, "shortest_distances_A": {"bicrystal": {"Mo–Mo": 2.38}, "bulk": {"Mo–Mo": 2.73}}}, "its_electrons": {"method": "r²SCAN", "percent_reflected_at_0.15_eV_below_the_Fermi_level_at_it_and_0.15_eV_above": [47, 49, 51], "least_and_most_Bader_charge_e": {"between_the_crystals": {"Mo": [-0.18, 0.1]}, "in_the_lower_crystal": {"Mo": 0.01}}}, "structure": {"repeat_in_the_plane_A": [[7.7178, 0.0, 0.0], [-1.2863, 9.3644, 0.0]], "lower_crystal": {"fills_the_heights_below_A": 3.329, "vectors_A": [[-7.7178, 0.0, 0.0], [1.2863, -9.3644, 0.0], [2.5726, 0.8834, 0.2164]], "atoms_A": [["Mo", 4.755, 6.407, 6.251]]}, "atoms_between_A": [["Mo", 0.889, 4.287, 3.437], ["Mo", 3.469, 5.168, 3.649], ["Mo", 6.048, 6.055, 3.872], ["Mo", 0.904, 6.94, 4.093], ["Mo", 3.477, 7.817, 4.304], ["Mo", 6.05, 8.702, 4.522], ["Mo", 2.191, 0.219, 4.737], ["Mo", 4.762, 1.099, 4.95], ["Mo", 7.337, 1.98, 5.171], ["Mo", 2.19, 2.865, 5.383], ["Mo", 4.764, 3.749, 5.596], ["Mo", -0.38, 4.637, 5.804], ["Mo", 2.188, 5.522, 6.027], ["Mo", 4.764, 6.409, 6.249], ["Mo", -0.371, 7.296, 6.48], ["Mo", 2.19, 8.185, 6.701], ["Mo", 4.759, 9.059, 6.903], ["Mo", 0.892, 0.574, 7.119], ["Mo", 3.456, 1.445, 7.336], ["Mo", 6.033, 2.332, 7.543], ["Mo", 0.897, 3.218, 7.755], ["Mo", 3.453, 4.097, 7.962], ["Mo", 6.041, 4.992, 8.17], ["Mo", 0.902, 5.878, 8.409], ["Mo", 3.468, 6.772, 8.603], ["Mo", 6.103, 7.661, 8.84], ["Mo", 0.916, 8.55, 9.143], ["Mo", 4.761, 0.074, 9.323], ["Mo", 7.325, 0.916, 9.535], ["Mo", 2.141, 1.772, 9.721], ["Mo", 4.712, 2.659, 9.88], ["Mo", -0.395, 3.571, 10.062], ["Mo", 2.132, 4.494, 10.326], ["Mo", 4.722, 5.367, 10.459], ["Mo", -0.271, 6.255, 10.852], ["Mo", 2.299, 7.109, 10.978], ["Mo", 4.923, 7.933, 11.056], ["Mo", -0.373, 8.952, 11.721], ["Mo", 3.414, 0.46, 11.843], ["Mo", 0.704, 2.248, 12.099], ["Mo", 3.303, 3.123, 12.102], ["Mo", 5.915, 1.354, 12.114], ["Mo", 5.969, 4.082, 12.156], ["Mo", 4.114, 8.192, 13.283], ["Mo", 1.461, 7.276, 13.338], ["Mo", 6.631, 6.455, 13.401], ["Mo", 4.165, 5.513, 13.651], ["Mo", 1.672, 4.617, 13.756], ["Mo", 6.948, 3.602, 14.279], ["Mo", 4.343, 2.746, 14.362], ["Mo", 1.75, 1.859, 14.474], ["Mo", 6.909, 0.968, 14.667], ["Mo", 4.214, 0.17, 14.994], ["Mo", 0.346, 8.635, 15.161], ["Mo", 5.516, 7.738, 15.446], ["Mo", 2.909, 6.834, 15.649], ["Mo", 0.366, 5.953, 15.838], ["Mo", 5.515, 5.096, 16.052], ["Mo", 2.961, 4.203, 16.226], ["Mo", 0.436, 3.309, 16.487], ["Mo", 5.548, 2.424, 16.704], ["Mo", 2.968, 1.545, 16.902], ["Mo", 0.396, 0.655, 17.122], ["Mo", 4.252, 9.148, 17.344], ["Mo", 1.67, 8.259, 17.559], ["Mo", -0.893, 7.378, 17.778], ["Mo", 4.237, 6.489, 17.994], ["Mo", 1.67, 5.602, 18.217], ["Mo", 6.818, 4.721, 18.436], ["Mo", 4.25, 3.842, 18.641], ["Mo", 1.69, 2.958, 18.852], ["Mo", 6.834, 2.071, 19.07], ["Mo", 4.256, 1.187, 19.288], ["Mo", 1.684, 0.306, 19.509], ["Mo", 5.545, 8.785, 19.73], ["Mo", 2.974, 7.902, 19.941], ["Mo", 0.399, 7.018, 20.153], ["Mo", 5.546, 6.132, 20.374], ["Mo", 2.969, 5.251, 20.59], ["Mo", 0.397, 4.367, 20.808], ["Mo", 5.54, 3.481, 21.021], ["Mo", 2.969, 2.601, 21.236], ["Mo", 0.395, 1.72, 21.452], ["Mo", 5.537, 0.836, 21.676], ["Mo", 1.672, 9.317, 21.886]], "upper_crystal": {"fills_the_heights_above_A": 21.996, "vectors_A": [[7.7178, 0.0, 0.0], [-1.2863, 9.3644, 0.0], [-2.5726, -0.8834, 0.2164]], "atoms_A": [["Mo", 1.676, 2.957, 18.858]]}}, "notes_on_the_results": {"doubts": ["In the transmission's longer slab r²SCAN leaves a force of 0.11 eV/Å on a relaxed atom."]}, "run_times": ["r²SCAN relaxation between two leads, in our DFT code (149 atoms): 19 s on one H200.", "r²SCAN transmission in our DFT code (223 atoms): 6,706 s on 32 vCPUs (AMD EPYC).", "PBEsol transmission in our DFT code (223 atoms): 7,020 s on 32 vCPUs (Intel Xeon).", "LAK transmission in our DFT code (223 atoms): 24,596 s on 32 vCPUs (Intel Xeon)."]}